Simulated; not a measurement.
{"formula": "Mg2In2SeS4", "space_group": "P-3m1", "property": "effective masses", "method": {"name": "r²SCAN+rVV10 without spin–orbit coupling or phonons, as the bare bands' conductivity masses, averaged over each edge's carriers at 300 K", "program": "The DFT code and BoltzTraP2 26.3.1", "known_error": "In our tests against HSE06 with spin–orbit coupling, r²SCAN's mean masses were 8% off for the electrons of 12 semiconductors and 13% off for the holes of nine, which were mostly too light."}, "notes": ["A carrier's mass is the harmonic mean over directions.", "The distance to the next band is the least at one k-point, among the states within 0.1 eV of the edge.", "Spin–orbit coupling on its heavy atoms can change the masses markedly.", "Spin–orbit coupling splits a degenerate valence top, and can make the holes' density-of-states mass lighter.", "Values are capped at 50 mₑ. A heavier mass is only rough, and the interpolation's noise can make it far too light."], "caution": "The crystal's structure or ground state is in some doubt; see the notes after the results.", "values": {"electron_mass_mₑ": 0.21, "electron_masses_by_direction_mₑ": {"in the ab plane": 0.2, "along c": 0.24}, "electron_density_of_states_mass_mₑ": 0.21, "effective_density_of_conduction_states_at_300_K_per_cm3": 2.3e+18, "conduction_bottom_at": "Γ", "distance_to_the_next_conduction_band_eV": 0.68, "hole_mass_mₑ": 1.6, "hole_masses_by_direction_mₑ": {"in the ab plane": 1.1, "along c": "over 50"}, "hole_density_of_states_mass_mₑ": 3.3, "effective_density_of_valence_states_at_300_K_per_cm3": 1.5e+20, "valence_top_at": "Γ", "distance_to_the_next_valence_band_eV": 0.0}, "structure": {"cell": {"a": 3.889, "c": 15.75}, "sites": [["Mg", "2d", "1/3", "2/3", 0.1013], ["In", "2d", "1/3", "2/3", 0.6676], ["Se", "1a", 0, 0, 0], ["S", "2d", "1/3", "2/3", 0.4038], ["S", "2d", "1/3", "2/3", 0.8187]], "relaxed_in": "r²SCAN+rVV10", "starting_structure": "a calculated one, made by putting other elements into a structure from the Materials Project or the Crystallography Open Database and relaxing it with the learned potential PET-OMat"}, "ground_state": {"method": "r²SCAN+rVV10", "program": "dft", "energy_above_hull_meV_per_atom": 55, "magnetic_order": "none"}, "notes_on_the_results": {"notes": ["Holes, whose edge lies at Γ: 1.07 mₑ in the ab plane and 1700 along c, with a harmonic mean of 1.60. Their density-of-states mass, with all bands and valleys, is 3.27 mₑ. Two bands meet at the edge.", "The remaining notes are on the crystal's structure and ground state.", "At its size, the gap in r²SCAN+rVV10 is typically 20 to 40% too narrow, by our tests, and can be under half the real one."]}, "run_times": {"this_property": ["r²SCAN+rVV10 single point with band energies, 4 runs (9 atoms, 144 k-points): from 9 s (bands at 38 k-points) to 17 s (bands at 28 k-points) on 4 vCPUs (AMD EPYC), summing to 54 s.", "r²SCAN+rVV10 single point with band energies, 3 runs (9 atoms, 144 k-points): from 7 s (bands at 84 k-points) to 16 s (bands at 320 k-points) on 16 vCPUs (AMD EPYC), summing to 35 s.", "BoltzTraP2, band interpolation and Boltzmann transport (9 atoms, 3 bands, 170 irreducible k-points): 18 s on 4 vCPUs (AMD EPYC).", "Together these used 14 vCPU-minutes."]}}